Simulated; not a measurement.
{"film": "amorphous SiBCN with 8% H", "guest": "V", "charge": "0", "method": "Plane-wave PAW DFT in our DFT code, at Γ, in fixed periodic cells with one added atom of the guest. Many starts were proposed by a learned potential, and r²SCAN found every structure here, with a cutoff of 330 eV, coarse grids and a held total spin. Energies are single points at those structures, with a free spin and the program's search for lower electronic states, in r²SCAN, r²SCAN+rVV10 and PBEsol at 570 eV, and in HSE06 and DD-PBE0 at 510 eV. (The cutoffs are smooth, and the program's warnings quote their upper ends, 10% higher.) Another method may prefer another site, spin or path than r²SCAN's. DD-PBE0 is PBE0 with 1/ε∞ of exact exchange, here 0.27. A full shell with a wide gap was tested for a magnetic state only in r²SCAN. There is no spin–orbit coupling, and no thermal or zero-point term. A cell's highest filled and lowest empty Kohn–Sham levels are given where they lie at the guest, shifted for its images, which can put them outside the gap.", "cells": "The film is modelled by 5 periodic cells, with no surface, which were chosen from 12 for a low energy and a wide gap. Each was built from chosen groups, with no dangling bond, by Wooten, Winer and Weaire's bond switching on our own rough springs, at a chosen 2.3 g/cm³, so its chemistry is assumed, and a deposited film has more defects. The learned potential PET-MAD-S 1.6 then relaxed each, with or without a brief anneal, and kept whichever of 20 or more local disturbances lowered it, and r²SCAN+rVV10 relaxed it to zero stress. This record uses 3 of them. Once relaxed, the first has a threefold Si, a twofold B and two threefold C, and the second a twofold N.", "check_against_measurements": "This film and charge haven't been checked. In the method's main check, which it missed, singly charged ions' barriers in SiO₂ and As₂Se₃ were about a quarter too low. Six looser comparisons were from 56% too low to 31% too high, and four disputed or doubtful measurements were missed by factors of 2 to 9.", "known_errors": "Cells' barriers scatter by a median 21% of their mean. A missed chain leaves a barrier too high, and a missed site too low. Searched twice as hard from another seed, 11 barriers under 2.8 eV moved by a mean of 7% (37% at worst). Higher ones are usually too high: 11 moved by a mean of 12% (39% at worst), mostly downwards. The RPA, at r²SCAN's structures, differed from 113 full shells' barriers by a mean of 4%, and VASP's r²SCAN from 14 barriers by 1%. In cells four times as large, 9 barriers at charge +1 moved by a mean of 1.4%, and 3 other saddles weren't found again. Real films have rarer and deeper traps, and other defects, than a few small cells do.", "film_alone": {"atoms_in_a_cell": {"Si": 28, "B": 24, "N": 54, "C": 8, "H": 10}, "density_g_per_cm3": 2.4, "r²SCAN_permittivity_at_Γ_as_a_median_of_three_cells": {"static": 6.78, "optical": 3.76}, "gap_at_Γ_eV": {"r²SCAN": 2.57, "r²SCAN+rVV10": 2.55, "PBEsol": 2.1, "HSE06": 3.32, "DD-PBE0": 4.23}, "flaws_summed_over_these_cells": {"Si with 3 bonds": 1, "Si with 5 bonds": 1, "B with 2 bonds": 1, "N with 4 bonds": 4, "C with 3 bonds": 2, "N with 2 bonds": 1, "B with 4 bonds": 2}}, "definitions": "A cell's barrier is the highest top on the lowest chain of hops found that takes the guest from its lowest site to a site at least 10 Å away, and counts from the lowest site. The search, in r²SCAN, pulled the guest from the low sites in many directions, ran elastic bands between some of them, converged the saddles that mattered, and relaxed to both sides of each. The other methods were run only at the first site and r²SCAN's one or two highest tops, so they can miss their own highest. It's that atom's own barrier, with no field and no other defect. The charge is the whole cell's, and the barrier has no correction for its images. The film's strain energy is that of its atoms as they stand, with the guest taken away, over the untouched film. Its lasting change compares the last site with the first, each emptied and relaxed. Two of the film's atoms count as bonded up to 0.33 Å over their covalent radii's sum, unless both are Si, Ge, B or P and they share two or more N, O or C neighbours. A bond is listed as broken or made only if their distance also changes by over 0.5 Å, and a metal's contacts with metals, Si or Ge aren't listed.", "this_charge's_mean_energy_over_the_stablest_at_mid-gap_eV": {"r²SCAN": 0.0, "HSE06": 0.0}, "methods_spread_percent_of_r²SCAN's": 2, "methods_agree_on_the_cells'_order": true, "rates": {"about": "log₁₀ of the rate a second of such a move, from each method's mean barrier, with an assumed prefactor of 10¹³ a second, no field, and the film and the charge unchanged. An error of 0.2 eV is 1.5 powers of ten at 400 °C.", "100 °C": {"r²SCAN": -26.4, "r²SCAN+rVV10": -26.6, "PBEsol": -26.2, "HSE06": -26.7, "DD-PBE0": -26.8, "r²SCAN's_slowest_and_fastest_cells": [-34.2, -16.9]}, "400 °C": {"r²SCAN": -8.9, "r²SCAN+rVV10": -8.9, "PBEsol": -8.7, "HSE06": -9.0, "DD-PBE0": -9.1, "r²SCAN's_slowest_and_fastest_cells": [-13.2, -3.6]}}, "by_cell": {"cell 1": {"search": "7 paths that a learned potential proposed, 1263 pulls (393 of them drawing together atoms of the film that had lost a bond) and 24 bands met 344 sites and 74 converged saddles, in 51,130 force calls, of which the last 6,017 gained little or nothing.", "r²SCAN": {"lowest_site": {"film's_bonds_changed": {"broken": {"Si–N": 5, "Si–C": 2}, "made": {"Si–N": 3, "Si–C": 2, "Si–Si": 1}}, "neighbours_Å": "N 1.91, N 2.02, N 2.20, N 2.22, N 2.25, C 2.40", "guest's_Bader_charge_e": 1.65, "cell's_moment_μB": 1.0, "guest's_Hirshfeld_moment_μB": 1.75, "highest_filled_level": {"over_the_film's_valence_edge_eV": 0.35, "share_on_the_guest": 0.02}, "lowest_empty_level": {"over_the_film's_valence_edge_eV": 1.87, "share_on_the_guest": 0.55}, "film's_strain_energy_eV": 2.89, "atoms_within_3.6_Å_of_the_guest_xyz": "N 0.22 -1.87 -0.27; N -0.95 0.63 -1.67; N -1.65 -0.37 1.41; N 0.46 2.15 0.34; N 1.65 0.21 -1.51; C 1.29 -0.62 1.93; Si 1.54 -1.58 -1.37; H 0.72 2.46 -0.59; Si -0.36 -0.54 2.69; Si 0.40 0.84 -2.66; B -2.06 -0.21 -1.92; B 1.57 1.97 1.31; Si -2.28 1.26 1.15; Si -2.81 -1.30 0.38; B 2.67 -0.10 1.60; N 2.79 1.23 0.91; B 0.34 -3.26 0.13; B -0.48 3.07 1.06; Si 3.07 1.01 -0.81; N -3.21 -0.19 -0.92; N -1.38 2.41 2.03"}, "highest_top": {"distance_from_the_lowest_site_Å": 6.4, "film's_bonds_changed_since_then": {"broken": {"Si–C": 1, "Si–N": 2}, "made": {"Si–N": 3, "B–N": 1}}, "neighbours_Å": "N 2.14, N 2.15, B 2.15, N 2.34", "guest's_Bader_charge_e": 1.37, "cell's_moment_μB": 3.0, "guest's_Hirshfeld_moment_μB": 2.75, "lowest_empty_level": {"over_the_film's_valence_edge_eV": 1.21, "share_on_the_guest": 0.78}, "film's_strain_energy_eV": 1.41, "atoms_within_3.6_Å_of_the_guest_xyz": "N 1.89 -0.81 -0.61; N -0.60 -0.01 -2.07; B -1.79 -0.04 -1.20; N -1.89 -1.32 -0.42; N -2.10 1.25 -0.53; H -0.38 -0.93 -2.45; B 1.32 -2.12 -1.09; B 2.49 0.13 -1.77; N 0.09 -2.76 -1.39; B -2.65 -1.38 0.85; Si 0.09 1.43 -2.90; B 2.99 -1.19 0.47; B -1.52 -2.81 -1.07; C 1.94 1.43 -2.49; N -3.14 -0.14 1.51"}, "hops": [{"top_eV": 3.49, "neighbours_at_the_top_Å": "N 1.73, N 2.02, N 2.16, C 2.26", "next_site_eV": 1.88, "neighbours_there_Å": "N 1.81, C 2.08, B 2.10, N 2.15, N 2.29, N 2.32", "guest_moves_Å": 2.2, "film's_largest_move_Å": 1.4, "lesser_sites_passed": 1}, {"top_eV": 2.5, "top_is": "the highest point of a pull or a band, as no saddle converged", "neighbours_at_the_top_Å": "N 1.81, C 1.99, N 2.05, B 2.84", "next_site_eV": 1.9, "neighbours_there_Å": "N 1.85, C 2.05, B 2.10, N 2.13, N 2.74, N 2.81", "guest_moves_Å": 1.4, "film's_largest_move_Å": 0.5, "lesser_sites_passed": 1}, {"top_eV": 2.46, "neighbours_at_the_top_Å": "N 1.85, C 2.06, B 2.11, N 2.17, N 2.69, N 2.77", "next_site_eV": 0.86, "neighbours_there_Å": "N 1.84, C 2.06, N 2.15, N 2.63, N 2.78", "guest_moves_Å": 0.1, "film's_largest_move_Å": 1.5, "lesser_sites_passed": 1}, {"top_is": "the highest point of a pull or a band, as no saddle converged", "neighbours_at_the_top_Å": "N 2.14, N 2.15, B 2.15, N 2.34", "next_site_eV": 2.37, "neighbours_there_Å": "N 2.15, N 2.16, N 2.25, B 2.27, Si 2.44, N 2.50", "guest_moves_Å": 6.5, "film's_largest_move_Å": 0.3, "lesser_sites_passed": 2}, {"top_eV": 3.31, "top_is": "the highest point of a pull or a band, as no saddle converged", "neighbours_at_the_top_Å": "N 2.11, B 2.33, Si 2.35, N 2.42, N 2.67", "next_site_eV": 2.58, "neighbours_there_Å": "N 2.17, N 2.22, N 2.33, Si 2.38", "guest_moves_Å": 2.1, "film's_largest_move_Å": 0.2, "lesser_sites_passed": 1}], "film's_bonds_changed_at_the_end": {"broken": {"Si–C": 1, "Si–N": 2}, "made": {"Si–N": 3, "B–N": 1}}, "lasting_change_in_the_film_eV": -0.47}}, "cell 2": {"search": "10 paths that a learned potential proposed, 565 pulls (149 of them drawing together atoms of the film that had lost a bond) and 12 bands met 154 sites and 61 converged saddles, in 21,648 force calls, of which the last 3,728 gained little or nothing.", "r²SCAN": {"lowest_site": {"film's_bonds_changed": {"broken": {"Si–N": 3, "B–C": 1, "B–N": 2, "N–H": 1}, "made": {"Si–N": 2, "Si–B": 1, "B–N": 3, "N–H": 1}}, "neighbours_Å": "N 2.06, N 2.15, N 2.28, N 2.31", "guest's_Bader_charge_e": 1.42, "cell's_moment_μB": 3.0, "guest's_Hirshfeld_moment_μB": 2.69, "lowest_empty_level": {"over_the_film's_valence_edge_eV": 2.15, "share_on_the_guest": 0.46}, "film's_strain_energy_eV": 1.08, "atoms_within_3.6_Å_of_the_guest_xyz": "N -0.12 -1.78 1.03; N -1.37 1.46 -0.79; N 1.31 1.86 -0.23; N 1.60 -0.71 -1.51; H 0.56 2.46 -0.56; H 1.10 -0.85 -2.39; Si 2.29 0.95 -1.42; B 0.78 -2.77 0.53; B 1.86 2.27 1.06; Si -2.73 1.79 0.17; B -1.75 0.59 2.83; N 2.27 -2.48 0.52; N -2.72 1.08 1.80; Si -1.22 -2.34 2.20; Si -1.78 2.05 -2.34"}, "highest_top": {"distance_from_the_lowest_site_Å": 6.3, "film's_bonds_changed_since_then": {"made": {"Si–N": 1}}, "neighbours_Å": "N 2.27, N 2.36, N 2.36, H 2.37, N 2.41, N 2.71", "guest's_Bader_charge_e": 1.43, "cell's_moment_μB": 3.0, "guest's_Hirshfeld_moment_μB": 2.71, "lowest_empty_level": {"over_the_film's_valence_edge_eV": 1.39, "share_on_the_guest": 0.81}, "film's_strain_energy_eV": 1.95}, "hops": [{"top_eV": 1.55, "neighbours_at_the_top_Å": "N 2.02, N 2.16, N 2.26, B 2.31, N 2.49, N 2.72, N 2.77", "next_site_eV": 0.13, "neighbours_there_Å": "N 1.98, N 2.14, N 2.20, N 2.27, N 2.39", "guest_moves_Å": 3.0, "film's_largest_move_Å": 2.3, "lesser_sites_passed": 4}, {"top_eV": 2.1, "neighbours_at_the_top_Å": "N 2.12, N 2.12, B 2.90", "next_site_eV": 1.65, "neighbours_there_Å": "N 2.20, N 2.21, N 2.22", "guest_moves_Å": 3.7, "film's_largest_move_Å": 1.8, "lesser_sites_passed": 5}, {"top_eV": 2.13, "neighbours_at_the_top_Å": "N 2.21, N 2.22, N 2.27", "next_site_eV": 1.3, "guest_moves_Å": 1.8, "film's_largest_move_Å": 1.3, "lesser_sites_passed": 1}, {"neighbours_at_the_top_Å": "N 2.27, N 2.36, N 2.36, H 2.37, N 2.41, N 2.71", "next_site_eV": 0.69, "neighbours_there_Å": "C 2.18, N 2.24, N 2.26, N 2.39, Si 2.54", "guest_moves_Å": 0.8, "film's_largest_move_Å": 2.2, "lesser_sites_passed": 2}, {"top_eV": 1.34, "neighbours_at_the_top_Å": "N 2.12, C 2.13, N 2.14", "next_site_eV": 0.09, "guest_moves_Å": 1.9, "film's_largest_move_Å": 0.5}, {"top_eV": 2.15, "next_site_eV": 1.52, "neighbours_there_Å": "N 2.06, N 2.15, N 2.26, N 2.35", "guest_moves_Å": 4.2, "film's_largest_move_Å": 1.6, "lesser_sites_passed": 2}], "film's_bonds_changed_at_the_end": {"made": {"Si–N": 1}}, "lasting_change_in_the_film_eV": 0.0}}, "cell 3": {"search": "10 paths that a learned potential proposed, 553 pulls (105 of them drawing together atoms of the film that had lost a bond) and 20 bands met 173 sites and 49 converged saddles, in 19,440 force calls, of which the last 7,612 gained little or nothing.", "r²SCAN": {"lowest_site": {"film's_bonds_changed": {"broken": {"Si–N": 2, "B–C": 2}, "made": {"Si–N": 1, "Si–B": 1, "B–N": 1}}, "neighbours_Å": "N 2.10, N 2.17, N 2.18, N 2.24, B 2.27, C 2.27, N 2.40", "guest's_Bader_charge_e": 1.42, "cell's_moment_μB": 3.0, "guest's_Hirshfeld_moment_μB": 2.42, "highest_filled_level": {"over_the_film's_valence_edge_eV": 0.47, "share_on_the_guest": 0.7}, "film's_strain_energy_eV": 2.31, "atoms_within_3.6_Å_of_the_guest_xyz": "N -2.06 0.33 0.15; N 1.74 -1.24 0.41; N 0.65 1.55 -1.38; N 0.29 -0.97 -2.00; B 0.60 -1.85 1.17; C -0.74 -2.11 0.44; H 1.58 1.50 -0.95; N -0.60 1.46 1.81; Si -2.13 -1.19 1.12; Si 1.58 -1.89 -1.28; Si -1.90 2.05 0.72; Si 0.87 0.50 -2.78; N -1.48 -0.70 2.72; Si -2.85 0.30 -1.39; B -1.63 0.76 2.76; B -0.33 -3.39 -0.30; N -1.20 3.22 -0.38; Si -1.08 -1.99 -2.65; Si 0.13 3.19 -1.49; N 0.68 -2.28 2.63; N -2.46 -1.08 -2.34; B 3.12 -1.60 0.72; B -0.29 -1.22 3.37"}, "highest_top": {"distance_from_the_lowest_site_Å": 7.7, "film's_bonds_changed_since_then": {"broken": {"B–N": 1}, "made": {"B–C": 1}}, "neighbours_Å": "N 2.01, N 2.08, N 2.12, B 2.18, N 2.26, N 2.30, Si 2.39, Si 2.49, C 2.77", "guest's_Bader_charge_e": 1.39, "cell's_moment_μB": 3.0, "guest's_Hirshfeld_moment_μB": 2.33, "highest_filled_level": {"over_the_film's_valence_edge_eV": 0.29, "share_on_the_guest": 0.64}, "lowest_empty_level": {"over_the_film's_valence_edge_eV": 1.71, "share_on_the_guest": 0.3}, "film's_strain_energy_eV": 3.54, "atoms_within_3.6_Å_of_the_guest_xyz": "N -1.66 0.59 0.96; N 0.73 1.36 1.39; N -0.24 -1.84 -1.02; B 1.94 0.65 0.73; N 2.00 -0.84 0.64; N 1.40 0.08 -1.82; Si 1.60 -1.47 -1.01; Si -0.85 2.27 0.56; H -1.54 0.44 1.96; H -0.46 -2.65 -0.44; Si 1.64 1.81 -1.27; C -0.07 2.56 -1.04; Si -1.68 -1.33 -2.01; N -1.06 -0.06 -2.98; N 2.90 1.38 -0.11; Si -3.26 0.11 0.52; N -3.11 -0.64 -1.09; Si 0.62 0.09 -3.38; H -0.77 1.07 3.32"}, "hops": [{"top_eV": 2.51, "neighbours_at_the_top_Å": "N 2.09, H 2.09, N 2.15, N 2.64", "next_site_eV": 0.12, "neighbours_there_Å": "N 2.25, N 2.34, N 2.39, C 2.56, N 2.68, N 2.70", "guest_moves_Å": 5.3, "film's_largest_move_Å": 1.3, "lesser_sites_passed": 1}, {"top_eV": 0.28, "top_is": "the highest point of a pull or a band, as no saddle converged", "neighbours_at_the_top_Å": "N 2.18, N 2.25, N 2.29, N 2.59, N 2.64", "next_site_eV": 0.12, "neighbours_there_Å": "N 2.20, N 2.27, N 2.35, N 2.41, C 2.53", "guest_moves_Å": 0.3, "film's_largest_move_Å": 0.7}, {"top_eV": 3.06, "neighbours_at_the_top_Å": "N 2.01, N 2.08, N 2.12, B 2.18, N 2.26, N 2.30, Si 2.39, Si 2.49, C 2.77", "next_site_eV": 1.56, "neighbours_there_Å": "N 2.06, N 2.08, N 2.17, N 2.20", "guest_moves_Å": 4.2, "film's_largest_move_Å": 2.2, "lesser_sites_passed": 2}, {"top_eV": 2.52, "neighbours_at_the_top_Å": "N 2.05, N 2.10, N 2.58", "next_site_eV": 1.5, "guest_moves_Å": 2.3, "film's_largest_move_Å": 1.8, "lesser_sites_passed": 1}], "film's_bonds_changed_at_the_end": {"broken": {"Si–N": 1, "B–N": 1}, "made": {"B–C": 1}}, "lasting_change_in_the_film_eV": -0.11}}}, "doubts": ["Some of these results are doubtful; see the notes after them."], "notes_on_the_results": {"doubts": ["At the highest top in cell 1, the state in r²SCAN, r²SCAN+rVV10, PBEsol, HSE06 and DD-PBE0 has a moment of about 3 μB, but the structure was found with 1.", "The highest top in cell 1 is the highest point of a pull or a band, as no saddle converged, so it's rough.", "At the lowest site in cell 1, the guest binds to or undoes a flaw of the cell's own (C with 3 bonds, N with 4 bonds, Si with 3 bonds, Si with 5 bonds), which may hold some of the charge, and may be rarer in a real film.", "At the lowest site in cell 2, the guest binds to or undoes a flaw of the cell's own (N with 2 bonds), which may hold some of the charge, and may be rarer in a real film.", "At the lowest site in cell 3, the guest binds to or undoes a flaw of the cell's own (B with 4 bonds, N with 4 bonds), which may hold some of the charge, and may be rarer in a real film."]}, "run_times": ["further relaxations at one charge, in r²SCAN at the searches' cutoff, in our DFT code, 3 runs (125 atoms): 130 to 212 s each on one H100.", "a stretch of the search for hops, in r²SCAN at the searches' cutoff, in our DFT code, 11 runs (125 atoms): 254 to 4,231 s each on one H100.", "searches for saddles and their ends with a learned potential, and not DFT, 6 runs (125 atoms): 333 to 677 s each on one shared H100.", "saddles from proposed paths, in r²SCAN at the searches' cutoff, in our DFT code, 3 runs (125 atoms): 510 to 781 s each on one H100.", "bands that could complete a lower chain, in r²SCAN at the searches' cutoff, in our DFT code, 3 runs (125 atoms): 101 to 207 s each on one H100.", "single points in r²SCAN, with the search for lower states, in our DFT code, 12 runs (124 to 125 atoms): 146 to 1,195 s each on 8 vCPUs (AMD EPYC 9755).", "single points in r²SCAN, then r²SCAN+rVV10, then PBEsol, with the search for lower states, in our DFT code, 8 runs (125 atoms): 193 to 487 s each on 8 vCPUs (AMD EPYC 9755).", "single points in HSE06, then DD-PBE0, with the search for lower states, in our DFT code, 8 runs (125 atoms): 30 to 46 s each on one H100.", "relaxations of the film with the guest taken out, in r²SCAN at the searches' cutoff, in our DFT code, 3 runs (124 atoms): 236 to 443 s each on 4 vCPUs (AMD EPYC, AMD EPYC 9755)."]}